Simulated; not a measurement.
{"formula": "Ba2DySbO6", "space_group": "Fm-3m", "property": "Seebeck coefficient against doping and temperature", "of": {"carriers": "electrons"}, "method": {"name": "Boltzmann equation at a constant relaxation time, on HSE06's bands without spin–orbit coupling, as our own script fitted them to its levels and r²SCAN's", "program": "Our DFT code and BoltzTraP2 26.3.1", "known_error": "In our only tests with gaps over 1 eV in r²SCAN, on three oxides and TiCoSb, whose gaps reach 2.2 eV, it fell short of all 14 measured coefficients, typically by a third. Those tests were with spin–orbit coupling."}, "notes": ["BoltzTraP2 interpolated the bands from 69 k-points that symmetry leaves distinct, and misses further points near the edges by about 1 meV.", "Each mass is that of one parabolic band with as many electrons and the same conductivity or Seebeck coefficient.", "While one sign of carrier conducts, the coefficient depends on how the relaxation time changes with energy, and not on its length. The second set of values has scattering in proportion to the density of states, which in doped crystals missed measurements by more, nearly always falling short, and sometimes had the wrong sign.", "Doping only moves the Fermi level in the static crystal's bands, which is crude at 10²¹ per cm³. Phonon drag and polarons are left out, and whether the crystal can be so doped or so heated isn't calculated.", "The remaining notes are on the crystal's structure and ground state.", "Dy is calculated as trivalent, with its 4f electrons held in the core, so their moment and levels are left out. Its PAW file is pslibrary's, regenerated with an added f projector that was set by agreement with VASP.", "The gap in r²SCAN is usually too narrow, but the 4f levels that are left out, above all Pr's and Tb's, can really lie inside a wide gap, and make the real one narrower still.", "The ground state's values with spin–orbit coupling are our DFT code's without it, plus the changes that VASP finds in r²SCAN, since our DFT code can't add it with our PAW files that hold 4f electrons in the core."], "caution": "Some of these results are doubtful; see the notes after them.", "values": {"net_doping_per_cm3": [1e+18, 1e+19, 1e+20, 1e+21], "seebeck_coefficient_microvolt_per_K": {"300 K": [-367, -180, -53, null], "600 K": [-458, -265, -106, null], "900 K": [-524, -329, -162, null]}, "seebeck_coefficient_with_scattering_by_density_of_states_microvolt_per_K": {"300 K": [-317, -138, -30, null], "600 K": [-406, -214, -57, null], "900 K": [-456, -260, -84, null]}, "conductivity_over_relaxation_time_1e18_per_ohm_m_s": {"300 K": [0.074, 0.73, 6.7, null], "600 K": [0.071, 0.7, 6.5, null], "900 K": [0.067, 0.67, 6.2, null]}, "fermi_level_above_the_conduction_band_bottom_eV": {"300 K": [-0.04, 0.03, 0.2, null], "600 K": [-0.15, -0.02, 0.18, null], "900 K": [-0.27, -0.08, 0.15, null]}, "conductivity_mass_in_electron_masses": {"300 K": [0.38, 0.39, 0.42, null], "600 K": [0.4, 0.4, 0.43, null], "900 K": [0.42, 0.42, 0.45, null]}, "seebeck_mass_in_electron_masses": {"300 K": [0.37, 0.37, 0.38, null], "600 K": [0.38, 0.38, 0.41, null], "900 K": [0.42, 0.43, 0.49, null]}, "highest_power_factor_over_relaxation_time_1e10_W_per_m_K2_s": {"300 K": 5.7, "600 K": 20, "900 K": 41}, "doping_at_that_power_factor_per_cm3": {"300 K": 7e+20, "600 K": 7e+20, "900 K": 9e+20}, "seebeck_coefficient_at_that_power_factor_microvolt_per_K": {"300 K": -40, "600 K": -73, "900 K": -100}, "with_a_coefficient_of_at_least_100_microvolt_per_K": {"highest_power_factor_over_relaxation_time_1e10_W_per_m_K2_s": {"300 K": 2.5, "600 K": 7.4}, "doping_at_that_power_factor_per_cm3": {"300 K": 2e+19, "600 K": 1e+20}, "seebeck_coefficient_at_that_power_factor_microvolt_per_K": {"300 K": -129, "600 K": -101}}, "gap_of_these_bands_eV": 5.64}, "structure": {"cell": {"a": 8.434}, "sites": [["Ba", "8c", 0.25, 0.25, 0.25], ["Dy", "4a", 0, 0, 0], ["Sb", "4b", 0.5, 0.5, 0.5], ["O", "24e", 0.2639, 0, 0]], "relaxed_in": "r²SCAN", "starting_structure": "a measured one from the Crystallography Open Database"}, "ground_state": {"method": "r²SCAN", "program": "our DFT code", "energy_above_hull_meV_per_atom": 0, "magnetic_order_without_4f_moments": "none"}, "notes_on_the_results": {"notes": ["The bands are r²SCAN's, corrected by a fit to HSE06's own levels at 56 k-points. Near the edges the fit misses a point that is left out of it by about 1 meV, on average.", "The bands have a gap of 5.64 eV, against a gap of 4.67 eV in r²SCAN. The 4f electrons of Dy are held in the core. That leaves out their moments, which would scatter the carriers, and their levels, which may lie in the gap and trap them.", "Within 0.3 eV of their bottom, the conduction bands have minima at Γ (one valley).", "These bands leave out spin–orbit coupling, which our DFT code can't give with the PAW files that we made to hold 4f in the core. It would change the coefficient wherever it splits or moves a band's edge. In VASP's r²SCAN, the bands have a gap of 4.65 eV with it, and a gap of 4.65 eV without.", "A null Seebeck coefficient at one doping is where the Fermi level would lie over 0.5 eV beyond the gap, which wasn't calculated.", "The highest power factor is sought among the dopings of 10¹⁷ to 10²¹ per cm³ that give the coefficient the carriers' own sign, and leave the Fermi level within 0.5 eV of the gap. At 300, 600 and 900 K it is still rising at one of those limits. At 300 and 600 K its coefficient is under 100 μV/K in size, so the carriers' own conduction of heat would leave a poor thermoelectric."]}, "run_times": {"this_property": ["Our DFT code, r²SCAN single point with band energies, 4 runs (10 atoms, 4×4×4 k-mesh): from 4 s (bands at 10 k-points) to 8 s (bands at 63 k-points) on 4 vCPUs, summing to 22 s.", "Gaussian-process model of a hybrid's correction to the bands, 3 runs: 1 to 2 s each on 4 vCPUs (AMD EPYC), summing to 4 s.", "Our DFT code, HSE06 single point with band energies, 2 runs (10 atoms, 4×4×4 k-mesh, light settings): 93 s (bands at 28 k-points) and 94 s (bands at 20 k-points) on 16 vCPUs.", "BoltzTraP2, band interpolation and Boltzmann transport (10 atoms, 12 bands, 69 irreducible k-points): 5 s on 4 vCPUs (AMD EPYC).", "BoltzTraP2, band interpolation and search for valleys (10 atoms, 12 bands, 69 irreducible k-points): 2 s on 4 vCPUs (AMD EPYC).", "Together these used 52 vCPU-minutes."]}}